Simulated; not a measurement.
{"formula": "BiPO4", "space_group": "P3_121", "property": "Seebeck coefficient against doping and temperature", "of": {"carriers": "electrons"}, "method": {"name": "Boltzmann equation at a constant relaxation time, on r²SCAN's bands with spin–orbit coupling", "program": "The DFT code and BoltzTraP2 26.3.1", "known_error": "In our only tests with gaps over 1 eV in r²SCAN, on three oxides and TiCoSb, whose gaps reach 2.2 eV, it fell short of all 14 measured coefficients, typically by a third."}, "notes": ["BoltzTraP2 interpolated the bands from 51 k-points that symmetry leaves distinct, and misses further points near the edges by about 2 meV.", "Each mass is that of one parabolic band with as many electrons and the same conductivity or Seebeck coefficient.", "The values without an axis are for grains of all orientations side by side.", "While one sign of carrier conducts, the coefficient depends on how the relaxation time changes with energy, and not on its length. The second set of values has scattering in proportion to the density of states, which in doped crystals missed measurements by more, nearly always falling short, and sometimes had the wrong sign.", "The highest power factor is sought among the dopings of 10¹⁷ to 10²¹ per cm³ that give the coefficient the carriers' own sign, and leave the Fermi level within 0.5 eV of the gap.", "Doping only moves the Fermi level in the static crystal's bands, which is crude at 10²¹ per cm³. Phonon drag and polarons are left out, and whether the crystal can be so doped or so heated isn't calculated.", "The remaining notes are on the crystal's structure and ground state.", "A real form can lie above another if it is made at high pressure or temperature. DFT can also misrank two forms, as r²SCAN puts rutile above anatase, and hcp Co above bcc.", "With spin–orbit coupling a gap in r²SCAN is usually too narrow, so it needn't be nearer the real one than the gap without."], "caution": "The crystal's structure or ground state is in some doubt; see the notes after the results.", "structure": {"cell": {"a": 7.004, "c": 6.473}, "sites": [["Bi", "3a", 0.4847, 0, "1/3"], ["P", "3b", 0.4388, 0, "5/6"], ["O", "6c", 0.1231, 0.6237, 0.3268], ["O", "6c", 0.158, 0.3931, 0.0382]], "relaxed_in": "r²SCAN", "starting_structure": "a calculated one from the Materials Project"}, "values": {"net_doping_per_cm3": [1e+18, 1e+19, 1e+20, 1e+21], "seebeck_coefficient_microvolt_per_K": {"300 K": [-644, -446, -250, -72], "600 K": [-713, -515, -317, -126], "900 K": [-753, -554, -356, -162]}, "seebeck_coefficient_with_scattering_by_density_of_states_microvolt_per_K": {"300 K": [-595, -398, -208, -49], "600 K": [-674, -476, -279, -88], "900 K": [-715, -516, -318, -122]}, "seebeck_coefficient_by_axis_microvolt_per_K": {"a": {"300 K": [-636, -438, -242, -60], "600 K": [-702, -504, -306, -116], "900 K": [-747, -549, -351, -159]}, "c": {"300 K": [-649, -451, -256, -79], "600 K": [-720, -521, -324, -132], "900 K": [-756, -558, -359, -163]}}, "conductivity_over_relaxation_time_1e18_per_ohm_m_s": {"300 K": [0.013, 0.13, 1.2, 9.8], "600 K": [0.0096, 0.095, 0.94, 7.7], "900 K": [0.0071, 0.071, 0.7, 6.0]}, "conductivity_over_relaxation_time_by_axis_1e18_per_ohm_m_s": {"a": {"300 K": [0.0079, 0.079, 0.76, 5.5], "600 K": [0.0055, 0.055, 0.53, 4.1], "900 K": [0.0039, 0.039, 0.39, 3.2]}, "c": {"300 K": [0.022, 0.22, 2.2, 18], "600 K": [0.018, 0.18, 1.7, 15], "900 K": [0.014, 0.14, 1.3, 12]}}, "fermi_level_above_the_conduction_band_bottom_eV": {"300 K": [-0.13, -0.07, -0.01, 0.09], "600 K": [-0.32, -0.2, -0.08, 0.07], "900 K": [-0.54, -0.36, -0.18, 0.02]}, "conductivity_mass_in_electron_masses": {"300 K": [2.2, 2.2, 2.3, 2.9], "600 K": [2.9, 3.0, 3.0, 3.6], "900 K": [3.9, 3.9, 4.0, 4.7]}, "seebeck_mass_in_electron_masses": {"300 K": [3.2, 3.2, 3.2, 2.5], "600 K": [2.7, 2.7, 2.7, 2.4], "900 K": [2.5, 2.5, 2.5, 2.3]}, "highest_power_factor_over_relaxation_time_1e10_W_per_m_K2_s": {"300 K": 9.2, "600 K": 14, "900 K": 16}, "doping_at_that_power_factor_per_cm3": {"300 K": 3e+20, "600 K": 5e+20, "900 K": 7e+20}, "seebeck_coefficient_at_that_power_factor_microvolt_per_K": {"300 K": -170, "600 K": -185, "900 K": -190}, "gap_of_these_bands_eV": 4.1}, "ground_state": {"method": "r²SCAN", "program": "dft", "energy_above_hull_meV_per_atom": 10, "magnetic_order": "none"}, "notes_on_the_results": {"notes": ["The bands have a gap of 4.10 eV, against a gap of 4.94 eV without spin–orbit coupling.", "Within 0.3 eV of their bottom, the conduction bands have minima at H (2 valleys) and at a point near k = (0.38, 0, 0.5) (6 valleys, in one spin–orbit branch, 0.18 eV higher). Here k is in the reciprocal axes of the conventional cell. Valleys with a barrier of under 15 meV between them count as one. Where the coupling parts the spins, a valley that is named for a point may lie beside it.", "The remaining notes are on the crystal's structure and ground state.", "The crystal lies 10 meV per atom above another structure of this formula, one from the Materials Project in space group P2_1/c.", "Without spin–orbit coupling, a wide gap in r²SCAN of an oxide of Bi is typically within about 10% of the measured edge of absorption."]}, "run_times": {"this_property": ["r²SCAN+SOC single point with band energies, 2 runs (18 atoms, 48 k-points): 24 s (bands at 26 k-points) and 41 s (bands at 57 k-points) on 16 vCPUs (AMD EPYC).", "BoltzTraP2, band interpolation and Boltzmann transport (18 atoms, 24 bands, 51 irreducible k-points): 5 s on 4 vCPUs (AMD EPYC).", "BoltzTraP2, band interpolation and search for valleys (18 atoms, 24 bands, 51 irreducible k-points): 2 s on 4 vCPUs (AMD EPYC).", "Together these used 18 vCPU-minutes."]}}